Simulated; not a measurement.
{"formula": "Al2Mo3O12", "space_group": "P2_1/c", "property": "formation and cohesive energy", "units": {"formation energy": "eV per atom", "cohesive energy": "eV per atom"}, "notes": ["These energies are for 0 K, without zero-point motion, and without spin–orbit coupling unless their method names it.", "The starting structure is a measured one from the Crystallography Open Database, with 136 atoms in the primitive cell.", "The ground states with a U are in PBE+U (U = 4.38 eV on Mo).", "A method without structure_from relaxed the crystal itself. Its time sums all of its runs on this crystal, with any search of magnetic orders. A method with structure_from starts from that ground state, whose runs its time leaves out, and so does one with relaxed_again_from, which then relaxes the crystal by its own method. Runs on elements and free atoms, which many crystals share, are mostly left out too. Machines differ, so like runs' times can differ severalfold. K-points are counted before symmetry."], "caution": "Some of these results are doubtful; see the notes after them.", "calculated": {"the local density approximation": [{"method": "LDA", "program": "dft", "notes": ["Its PAW files were made for PBE, and in tests two programs' LDA formation energies typically differed by 0.01 eV per atom, and by 0.02 in oxides."], "values": {"formation energy": -2.552}, "vCPU_hours": 1.2, "longest_run": "LDA single point (136 atoms, 24 k-points): 65 s on 16 vCPUs (Intel Xeon)"}], "GGAs": [{"method": "BLYP", "program": "dft", "values": {"formation energy": -2.515}, "vCPU_hours": 1.8, "longest_run": "BLYP relaxation (136 atoms, 16 k-points, 2 steps): 86 s on 16 vCPUs (Intel Xeon)"}, {"method": "PBE", "program": "dft", "values": {"formation energy": -2.312}, "vCPU_hours": 1.6, "longest_run": "PBE relaxation (136 atoms, 16 k-points, 2 steps): 88 s on 16 vCPUs (Intel Xeon)"}, {"method": "PBEsol", "program": "dft", "values": {"formation energy": -2.322}, "vCPU_hours": 1.6, "longest_run": "PBEsol relaxation (136 atoms, 9 k-points, 10 steps): 84 s on 16 vCPUs (Intel Xeon)"}, {"method": "revPBE", "program": "dft", "values": {"formation energy": -2.204}, "vCPU_hours": 1.7, "longest_run": "revPBE relaxation (136 atoms, 9 k-points, 8 steps): 89 s on 16 vCPUs (AMD EPYC)"}, {"method": "RPBE", "program": "dft", "values": {"formation energy": -2.209}, "vCPU_hours": 1.7, "longest_run": "RPBE relaxation (136 atoms, 9 k-points, 8 steps): 85 s on 16 vCPUs (AMD EPYC)"}], "GGAs with dispersion forces": [{"method": "PBE+D3", "program": "dft", "caution": "Some of these results are doubtful; see the notes after them.", "values": {"formation energy": -2.293}, "vCPU_hours": 2.0, "longest_run": "PBE+D3 single point with band energies (136 atoms, 9 k-points, bands at 27 k-points): 2.1 min on 16 vCPUs (Intel Xeon)"}, {"method": "revPBE+D3", "program": "dft", "caution": "Some of these results are doubtful; see the notes after them.", "values": {"formation energy": -2.175}, "vCPU_hours": 1.7, "longest_run": "revPBE+D3 single point with band energies (136 atoms, 9 k-points, bands at 40 k-points): 88 s on 16 vCPUs (AMD EPYC)"}], "meta-GGAs": [{"method": "r²SCAN", "program": "dft", "values": {"formation energy": -2.463, "cohesive energy": 5.88}, "vCPU_hours": 2.0, "longest_run": "r²SCAN single point with band energies (136 atoms, 9 k-points, bands at 26 k-points): 94 s on 16 vCPUs (Intel Xeon)"}, {"method": "r²SCAN+D3", "program": "dft", "caution": "Some of these results are doubtful; see the notes after them.", "values": {"formation energy": -2.46}, "vCPU_hours": 2.2, "longest_run": "r²SCAN+D3 single point with band energies (136 atoms, 9 k-points, bands at 27 k-points): 1.9 min on 16 vCPUs (AMD EPYC)"}, {"method": "r²SCAN+D4", "program": "dft", "values": {"formation energy": -2.484}, "vCPU_hours": 1.9, "longest_run": "r²SCAN+D4 single point with band energies (136 atoms, 9 k-points, bands at 27 k-points): 2.0 min on 16 vCPUs (AMD EPYC)"}, {"method": "r²SCAN+rVV10", "program": "dft", "values": {"formation energy": -2.471, "cohesive energy": 5.98}, "vCPU_hours": 2.1, "longest_run": "r²SCAN+rVV10 single point with band energies (136 atoms, 9 k-points, bands at 33 k-points): 2.1 min on 16 vCPUs (Intel Xeon)"}], "functionals with a Hubbard U": [{"method": "PBE+U", "program": "dft", "is_fitted_to_such_measurements": true, "notes": ["The reference energies of O₂, F₂, Cl₂ and each metal with a U, and most values of U, were fitted to measured formation enthalpies, which may have included this crystal's."], "values": {"formation energy": -2.393}, "vCPU_hours": 2.1, "longest_run": "PBE+U relaxation (136 atoms, 16 k-points, 2 steps): 1.7 min on 16 vCPUs (Intel Xeon)"}], "hybrid functionals": [{"method": "B3LYP", "program": "dft", "values": {"formation energy": -2.548}, "vCPU_hours": 3.8, "longest_run": "B3LYP relaxation (136 atoms, 2 k-points, 7 steps): 2.7 min on 32 vCPUs (AMD EPYC)"}, {"method": "HSE06", "program": "dft", "values": {"formation energy": -2.309}, "vCPU_hours": 3.3, "longest_run": "HSE06 relaxation (136 atoms, 2 k-points, 7 steps): 2.2 min on 32 vCPUs (AMD EPYC)"}, {"method": "HSE06+D3", "program": "dft", "caution": "Some of these results are doubtful; see the notes after them.", "values": {"formation energy": -2.258}, "vCPU_hours": 5.1, "longest_run": "HSE06+D3 relaxation (136 atoms, 2 k-points, 5 steps): 2.5 min on 32 vCPUs (Intel Xeon)"}, {"method": "HSEsol", "program": "dft", "values": {"formation energy": -2.338}, "vCPU_hours": 97, "longest_run": "HSEsol relaxation (136 atoms, 2 k-points, 17 steps): 1.8 h on 32 vCPUs (AMD EPYC)", "notes_on_the_results": {"notes": ["Its relaxed structure has space group Pbcn, to within 0.1 Å."]}}, {"method": "PBE0", "program": "dft", "values": {"formation energy": -2.32}, "vCPU_hours": 7.8, "longest_run": "PBE0 relaxation (136 atoms, 2 k-points, 7 steps): 5.2 min on 32 vCPUs (Intel Xeon)", "notes_on_the_results": {"notes": ["Its relaxed structure has space group Pbcn, to within 0.1 Å."]}}, {"method": "r²SCAN0", "program": "dft", "values": {"formation energy": -2.419}, "vCPU_hours": 7.5, "longest_run": "r²SCAN0 single point with band energies (136 atoms, 2 k-points, bands at 2 k-points): 5.8 min on 32 vCPUs (Intel Xeon)"}, {"method": "r²SCANh", "program": "dft", "values": {"formation energy": -2.445}, "vCPU_hours": 5.3, "longest_run": "r²SCANh relaxation (136 atoms, 2 k-points, 5 steps): 3.0 min on 32 vCPUs (AMD EPYC)"}]}, "notes_on_the_results": {"notes_on_several_methods": [{"methods": ["BLYP", "PBE", "PBEsol", "revPBE", "RPBE", "PBE+U", "B3LYP", "HSE06"], "note": "Its relaxed structure has space group Pbcn."}, {"methods": ["PBE+D3", "revPBE+D3", "r²SCAN+D3", "HSE06+D3"], "note": "D3's coefficients change steeply with this crystal's size, which may have given it a false cell, energy, modulus or magnetic order."}]}}